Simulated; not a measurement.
{"material": "amorphous SiO₂/largely crystalline HfO₂ with an oxide layer of 50% La and 50% Sc", "family": "dipole layers between amorphous silica and largely crystalline hafnia", "design": {"dopant": "La", "codopant": "Sc", "share": 50}, "added_cations_1e14_per_cm2": {"La": 3.63, "Sc": 3.63}, "method": "Learned potentials made this structure. NEP89 quenched the two films, and PET-MAD relaxed them, and then, with every mass set to 25 u, melted the middle of the stack at 5000 K, held it at 3200 K for 4.5 ps, cooled it to 1400 K in 9 ps and then to 100 K, and relaxed it. r²SCAN at 500 eV (PAW, Γ point, dipole correction) then relaxed it for up to 12 steps, towards 0.12 eV/Å. Atoms tagged 0 stayed where the potentials put them, and those tagged 2 moved as one body. The undoped stacks' and crystalline oxides' values were calculated beforehand in the DFT code, with the same PAW files. A threshold shift is the vacuum step of a blank, which is the same stack with a layer of HfO₂, less this stack's.", "check_against_measurements": "This method missed its check: for six elements, differences between mean shifts were 0.32 V off, where 0.25 was allowed and predicting no change gives 0.44. That supports a large change's direction, and not its size. The other quantities are unchecked. Measured with Sc alone, in other stacks: −0.05 V for a whole film of its oxide, with fixed charge taken out (Adachi et al., ECS Transactions 11(4), 157, 2007).", "limits": "There is no silicon channel, gate metal or fixed charge, and the layer was put at the interface by hand. The potentials have no explicit long-range electrostatics. PET-MAD's energies favour large dipoles more than r²SCAN's do, so it probably exaggerates differences between layers. The slab's free faces can set its gap. The melt's height is fixed by an assumed volume for each oxide, which the added thickness mostly repeats.", "note": "This is one small glass. Its step scatters from glass to glass by 0.6 to 1.2 V, depending on the layer, so only the mean of many is a prediction. A state's shares are as the DFT code divides it among the atoms, and another division would give other shares.", "zero_of_the_shifts": "The blank only adds HfO₂ to HfO₂, which should shift nothing, yet its vacuum step lies 0.26 ± 0.05 V from that of the stack with no layer, for an unknown cause. So the zero of these shifts is unsure by about that much, and those from the blank were mostly more negative than the measured ones.", "threshold_shift_of_all_cells_V": {"mean": -0.437, "standard_error": 0.065, "cells": 128, "mean_from_the_stack_with_no_layer": -0.172}, "r2SCAN": {"vacuum_step_hafnia_less_silica_eV": -1.522, "slab_gap_eV": 4.334, "highest_filled_state_shares": {"O": 0.94, "Si": 0.0, "Hf": 0.03, "Sc": 0.01, "La": 0.02}, "lowest_empty_state_shares": {"O": 0.29, "Si": 0.01, "Hf": 0.04, "Sc": 0.57, "La": 0.09}, "threshold_shift_V": 0.515, "largest_force_left_eV_per_angstrom": 0.059, "dopants": {"La": {"effective_coordination_number": 5.29, "oxygen_bond_angstrom": 2.438, "share_of_its_oxygens_on_Si": 0.42, "share_of_its_oxygens_on_Hf": 0.58}, "Sc": {"effective_coordination_number": 4.77, "oxygen_bond_angstrom": 2.057, "share_of_its_oxygens_on_Si": 0.24, "share_of_its_oxygens_on_Hf": 0.71}}, "Si_O_Si_bridges": 43, "oxygens_on_one_Si": 10, "O_O_bonds": 0}, "structure_from_the_learned_potentials": {"cell_angstrom": [10.5, 10.5, 29.0], "elements": "O Si O Si O O O O O O Si O Si O O O O Si O Si O O O Si O O Si O O O O Si Si Si O O Si O Si O O O O O O O Si Si Si O Si O Si Si O Si O O O O Si O Si Si O O O O O O Si O O Hf O O Hf Hf Hf Hf O Hf O O Hf O Hf Hf Hf Hf O Hf O O O Hf O O Hf Hf O O O O O O O O O O O Hf Hf O O O O O Hf O Hf Hf O Hf Hf O O O Hf O O O O O O O Hf O O O O O O O Sc O La O O La La O O O Sc O O O Sc La O O O Sc", "tags": "01110011101001001010010001100110000011100011000111010000011110111111101121121222211212222111122112211222212212121121222121121112222112111112121111111111111111111111", "positions_angstrom": [[3.092, 1.121, 7.512], [0.064, 6.918, 12.079], [5.454, 5.641, 9.46], [7.126, 8.597, 10.915], [2.183, 6.984, 5.721], [3.866, 6.94, 7.762], [1.883, 2.081, 9.724], [0.023, 6.861, 10.454], [2.373, 8.915, 13.828], [9.058, 6.115, 8.43], [2.025, 10.491, 13.583], [5.565, 9.463, 7.354], [1.804, 0.98, 8.478], [10.405, 4.381, 9.311], [3.583, 2.873, 5.698], [0.832, 9.074, 6.36], [8.13, 8.792, 12.115], [8.568, 6.41, 6.92], [2.194, 10.256, 9.546], [7.041, 9.083, 7.916], [3.903, 4.361, 7.995], [6.113, 4.678, 11.956], [1.005, 6.893, 8.033], [4.42, 4.039, 6.481], [9.868, 6.897, 6.031], [6.676, 7.063, 11.131], [3.822, 8.244, 13.333], [9.535, 0.22, 5.352], [8.294, 2.97, 7.981], [3.08, 0.9, 14.432], [4.095, 9.343, 12.158], [8.001, 0.454, 5.884], [0.483, 0.132, 6.086], [3.167, 1.306, 5.907], [6.786, 10.088, 5.146], [8.024, 4.979, 6.297], [5.045, 0.088, 11.83], [7.824, 4.682, 10.092], [9.051, 2.065, 12.045], [7.524, 7.674, 7.162], [7.779, 2.079, 5.706], [0.487, 0.898, 7.533], [7.562, 8.754, 9.384], [10.056, 3.116, 12.769], [7.997, 10.326, 7.413], [5.934, 3.531, 6.688], [3.774, 6.914, 6.117], [8.893, 3.64, 9.406], [2.546, 0.904, 10.674], [1.409, 6.018, 12.408], [7.532, 3.424, 6.629], [4.142, 1.198, 10.982], [3.947, 5.738, 8.868], [5.308, 9.598, 5.757], [4.627, 8.132, 5.406], [0.841, 7.464, 6.509], [4.285, 0.281, 5.34], [8.988, 2.391, 10.442], [8.974, 9.51, 14.48], [0.106, 8.513, 12.499], [9.343, 9.5, 12.904], [4.343, 5.45, 5.653], [0.012, 6.04, 9.081], [6.543, 5.52, 10.637], [9.4, 0.489, 12.212], [3.304, 4.146, 12.358], [1.871, 0.665, 12.102], [2.978, 5.802, 10.196], [7.71, 10.143, 18.193], [1.712, 0.873, 5.275], [2.9, 5.654, 11.86], [7.668, 2.431, 12.865], [3.706, 3.154, 21.847], [1.243, 1.494, 18.51], [0.62, 0.392, 14.223], [8.907, 8.401, 23.802], [9.005, 6.806, 19.641], [10.204, 3.15, 23.43], [2.292, 8.402, 22.329], [4.956, 3.15, 23.431], [6.427, 10.15, 22.039], [6.351, 1.229, 18.25], [0.007, 3.392, 18.418], [8.956, 6.649, 21.844], [9.103, 10.19, 19.717], [8.906, 1.403, 23.801], [10.203, 6.649, 23.429], [10.205, 10.149, 23.43], [7.541, 1.4, 22.326], [10.164, 10.383, 15.92], [1.063, 8.92, 16.379], [3.961, 3.224, 19.676], [2.803, 2.941, 18.039], [8.956, 10.149, 21.844], [3.658, 8.403, 23.805], [6.775, 4.812, 17.913], [5.121, 5.15, 19.484], [3.657, 4.907, 23.806], [2.291, 4.903, 22.33], [3.742, 6.596, 19.737], [5.416, 3.119, 18.122], [0.848, 4.9, 23.852], [3.657, 1.403, 23.804], [8.907, 4.902, 23.802], [1.178, 6.652, 22.041], [2.705, 6.994, 18.023], [8.957, 3.15, 21.843], [6.1, 8.399, 23.85], [10.233, 8.487, 19.894], [6.429, 3.15, 22.041], [7.764, 8.446, 20.203], [4.955, 10.149, 23.431], [1.147, 8.404, 18.371], [7.482, 6.758, 18.226], [6.099, 1.4, 23.852], [0.012, 4.223, 15.463], [1.178, 3.15, 22.042], [1.178, 10.152, 22.041], [7.542, 4.9, 22.326], [7.747, 1.36, 20.203], [2.29, 1.402, 22.33], [4.617, 3.395, 16.176], [10.489, 6.599, 18.293], [7.541, 8.401, 22.326], [3.857, 10.083, 19.731], [2.479, 10.246, 18.239], [5.034, 1.317, 19.788], [3.706, 10.152, 21.846], [4.954, 6.65, 23.43], [6.427, 6.65, 22.039], [3.707, 6.653, 21.846], [8.565, 1.438, 15.661], [2.446, 8.446, 20.181], [0.849, 8.401, 23.854], [10.37, 10.281, 18.088], [2.552, 1.464, 20.198], [9.049, 2.966, 19.79], [10.329, 1.373, 20.003], [2.602, 4.857, 20.155], [0.849, 1.4, 23.854], [5.59, 1.369, 16.261], [6.099, 4.899, 23.852], [5.716, 3.282, 14.454], [4.976, 8.238, 19.815], [6.838, 1.477, 14.598], [5.134, 9.955, 18.013], [8.3, 4.64, 13.873], [0.654, 1.658, 16.514], [9.346, 6.208, 12.822], [1.412, 2.974, 14.113], [3.665, 9.81, 16.102], [8.202, 4.878, 20.002], [7.94, 4.502, 16.268], [7.875, 2.811, 18.155], [9.359, 3.032, 16.615], [3.801, 6.802, 12.607], [4.73, 8.392, 14.634], [2.881, 4.021, 15.542], [6.525, 8.506, 18.608], [1.512, 4.978, 17.277], [6.164, 9.91, 10.937], [5.556, 0.972, 13.056], [5.328, 5.154, 16.626], [5.104, 3.143, 12.575]]}, "structure_after_r2SCAN": {"cell_angstrom": [10.5, 10.5, 29.0], "elements": "O Si O Si O O O O O O Si O Si O O O O Si O Si O O O Si O O Si O O O O Si Si Si O O Si O Si O O O O O O O Si Si Si O Si O Si Si O Si O O O O Si O Si Si O O O O O O Si O O Hf O O Hf Hf Hf Hf O Hf O O Hf O Hf Hf Hf Hf O Hf O O O Hf O O Hf Hf O O O O O O O O O O O Hf Hf O O O O O Hf O Hf Hf O Hf Hf O O O Hf O O O O O O O Hf O O O O O O O Sc O La O O La La O O O Sc O O O Sc La O O O Sc", "tags": "01110011101001001010010001100110000011100011000111010000011110111111101121121222211212222111122112211222212212121121222121121112222112111112121111111111111111111111", "positions_angstrom": [[3.092, 1.121, 7.512], [0.022, 6.949, 12.048], [5.468, 5.659, 9.406], [7.059, 8.609, 10.885], [2.183, 6.984, 5.721], [3.866, 6.94, 7.762], [1.862, 2.077, 9.721], [0.015, 6.894, 10.427], [2.272, 8.869, 13.785], [9.058, 6.115, 8.43], [1.914, 10.449, 13.551], [5.565, 9.463, 7.354], [1.804, 0.98, 8.478], [10.395, 4.386, 9.327], [3.583, 2.873, 5.698], [0.832, 9.074, 6.36], [7.974, 8.866, 12.144], [8.568, 6.41, 6.92], [2.181, 10.247, 9.533], [7.041, 9.083, 7.916], [3.903, 4.361, 7.995], [6.034, 4.696, 11.903], [1.005, 6.893, 8.033], [4.42, 4.039, 6.481], [9.868, 6.897, 6.031], [6.667, 7.062, 11.1], [3.744, 8.204, 13.342], [9.535, 0.22, 5.352], [8.294, 2.97, 7.981], [2.966, 0.847, 14.414], [4.042, 9.29, 12.165], [8.001, 0.454, 5.884], [0.483, 0.132, 6.086], [3.167, 1.306, 5.907], [6.786, 10.088, 5.146], [8.024, 4.979, 6.297], [4.979, 0.036, 11.818], [7.814, 4.69, 10.085], [8.911, 2.093, 12.046], [7.524, 7.674, 7.162], [7.779, 2.079, 5.706], [0.487, 0.898, 7.533], [7.582, 8.77, 9.383], [9.903, 3.138, 12.792], [7.997, 10.326, 7.413], [5.934, 3.531, 6.688], [3.774, 6.914, 6.117], [8.881, 3.646, 9.406], [2.49, 0.888, 10.673], [1.37, 6.054, 12.386], [7.532, 3.424, 6.629], [4.076, 1.184, 11.017], [3.947, 5.738, 8.868], [5.308, 9.598, 5.757], [4.627, 8.132, 5.406], [0.841, 7.464, 6.509], [4.285, 0.281, 5.34], [8.941, 2.392, 10.44], [8.88, 9.471, 14.493], [-0.007, 8.551, 12.458], [9.229, 9.519, 12.911], [4.343, 5.45, 5.653], [0.01, 6.043, 9.077], [6.524, 5.526, 10.605], [9.259, 0.526, 12.254], [3.232, 4.114, 12.333], [1.775, 0.627, 12.073], [2.985, 5.793, 10.198], [7.518, 10.225, 18.144], [1.712, 0.873, 5.275], [2.859, 5.636, 11.858], [7.5, 2.49, 12.802], [3.495, 3.256, 21.788], [1.07, 1.591, 18.461], [0.507, 0.363, 14.179], [8.696, 8.502, 23.742], [8.805, 6.897, 19.586], [9.992, 3.251, 23.371], [2.081, 8.504, 22.27], [4.744, 3.252, 23.372], [6.216, 10.252, 21.98], [6.171, 1.326, 18.221], [-0.158, 3.478, 18.355], [8.745, 6.751, 21.785], [8.906, 10.28, 19.66], [8.695, 1.504, 23.742], [9.992, 6.751, 23.37], [9.994, 10.251, 23.371], [7.33, 1.502, 22.267], [10.031, 10.434, 15.88], [0.957, 8.988, 16.355], [3.778, 3.337, 19.621], [2.631, 3.034, 17.994], [8.744, 10.251, 21.785], [3.447, 8.505, 23.746], [6.629, 4.894, 17.827], [4.908, 5.254, 19.417], [3.446, 5.008, 23.747], [2.08, 5.005, 22.271], [3.548, 6.689, 19.685], [5.266, 3.223, 18.092], [0.637, 5.002, 23.793], [3.446, 1.505, 23.745], [8.696, 5.003, 23.743], [0.967, 6.754, 21.982], [2.542, 7.108, 17.956], [8.746, 3.252, 21.784], [5.889, 8.501, 23.791], [10.027, 8.582, 19.86], [6.218, 3.251, 21.982], [7.56, 8.537, 20.145], [4.744, 10.251, 23.372], [0.961, 8.487, 18.356], [7.3, 6.846, 18.164], [5.888, 1.502, 23.793], [-0.135, 4.276, 15.419], [0.967, 3.252, 21.983], [0.967, 10.254, 21.982], [7.331, 5.002, 22.267], [7.547, 1.464, 20.144], [2.079, 1.503, 22.271], [4.478, 3.465, 16.113], [10.313, 6.686, 18.269], [7.33, 8.502, 22.268], [3.672, 10.186, 19.681], [2.294, 10.346, 18.21], [4.83, 1.42, 19.745], [3.495, 10.253, 21.787], [4.743, 6.751, 23.371], [6.216, 6.751, 21.98], [3.496, 6.755, 21.787], [8.449, 1.477, 15.586], [2.24, 8.541, 20.128], [0.638, 8.502, 23.795], [10.184, 10.349, 18.036], [2.346, 1.572, 20.149], [8.87, 3.06, 19.723], [10.132, 1.46, 19.936], [2.391, 4.967, 20.098], [0.638, 1.501, 23.795], [5.477, 1.466, 16.239], [5.888, 5.001, 23.793], [5.548, 3.296, 14.388], [4.782, 8.332, 19.767], [6.698, 1.517, 14.578], [4.944, 10.053, 17.976], [8.189, 4.714, 13.833], [0.514, 1.718, 16.445], [9.288, 6.24, 12.759], [1.291, 2.963, 14.093], [3.455, 9.736, 16.093], [8.006, 4.967, 19.933], [7.788, 4.566, 16.207], [7.727, 2.872, 18.08], [9.214, 3.078, 16.559], [3.77, 6.755, 12.631], [4.615, 8.358, 14.665], [2.733, 4.066, 15.491], [6.332, 8.591, 18.545], [1.342, 5.076, 17.198], [6.032, 9.876, 10.828], [5.516, 0.894, 13.045], [5.175, 5.226, 16.549], [5.059, 3.121, 12.491]]}, "run_times": ["melt and quench of 2 cells with the learned potential PET-MAD, 64 runs (164 atoms): 2,180 to 5,998 s each on 4 vCPUs (AMD EPYC, Intel Xeon).", "r²SCAN relaxation, 128 runs (164 atoms): 141 to 934 s each on 16 vCPUs (AMD EPYC, Intel Xeon).", "HSE06 single point, 4 runs (164 atoms): 595 to 769 s each on 16 vCPUs (AMD EPYC, Intel Xeon)."]}